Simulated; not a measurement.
{"material": "RuAl(110) on Zr-ended SrZrO₃(101) (orthorhombic perovskite structure)", "family": "metal films on oxides and halides", "design": {"metal": "RuAl(110)", "substrate": "SrZrO3(101):Zr"}, "interface": "RuAl(110) on Zr-ended SrZrO₃(101) (orthorhombic perovskite structure)", "metal_structure": "caesium chloride", "model": "A clean film on a clean face, at 0 K. It is strained to a common cell with at least six of its atoms to a layer, and never to a smaller one or a multiple of that, even where the two lattices match, so it usually meets the face at many different sites. The work of adhesion is the work to part them, or twice the metal's surface energy if that is less. The contact angle follows from it by the Young–Dupré equation.", "method": "r²SCAN+rVV10 with PAW at 450 eV, in the DFT code. The learned potential PET-MAD searched for the face's reconstruction and the film's placing, and DFT relaxed the lowest that it found, with the ceramic's lower half held and the film's outer layers rigid. There is no dipole correction. Each material's crystal and surface energy, and an insulator's band edges, were calculated once beforehand, and aren't among this design's timed runs.", "check_against_measurements": {"summary": "The work of adhesion was compared with published wetting, mostly read at second hand (Harding 1970, Ogino 1973, Li 1992, Gladkikh 2015, and others). Nearly all is of liquid drops, whose works were divided by 0.78, the median ratio of the liquids' measured tensions to the calculated surface energies. On 46 pairs, changes were 0.73 J/m² off, against 0.84 for predicting none, but changes of substrate alone were no better than predicting none, and Fe, Co and Ni on silica came out about 1 J/m² too low. So the least change is supported only for a change of metal. A single contact angle, fitted to all pairs, does better, at 0.60. Pairs that reacted in the laboratory were left out, though some are allowed here, such as Ti on MgO. The angle was not scored, and the height and the barrier are unchecked. Three pairs that were found later, on Y₂O₃ and BaTiO₃, were missed by 0.4 to 0.6 J/m², and leave those figures nearly as they are. Only 16 of the listed crystals were compared, so the rest are unchecked, as are films of Sb, Bi and compounds.", "properties": {"work of adhesion": {"bar": "missed, with an error in a change of 0.73 J/m² where at most 0.45 was allowed, and 73% of signs right where 80% were needed", "least_change_taken_as_resolved": "0.8 J/m²"}}, "failed": {"a work of adhesion's change between two substrates": "an error in a change of 0.68 J/m², against a bar of 0.45 and 0.60 for predicting no change"}}, "known_limit": "The work to part is the strained film's, while the metal's surface energy is the unstrained one. The contact angle, the cap on the work of adhesion and any interface energy therefore mix the two, and may be biased where the strain changes the film's area by over 5%, as it does in this cell. The size of that bias wasn't calculated.", "warnings": ["This face's ending names its highest atoms, or an ionic crystal's highest cation, which needn't make up its whole outer plane.", "To fit the cell, the film is strained by over 7% in one direction, far more than a thick film would hold. The work to part is that strained film's, while the metal's surface energy, which sets the contact angle and caps the work of adhesion, is the unstrained one.", "The film is perfectly ordered, and none of its elements is let gather at a face. Its contact angle is only formal."], "caution": "Some of these results are doubtful; see the notes after them.", "work_of_adhesion_J_per_m2": 1.66, "work_to_part_J_per_m2": 1.66, "work_to_part_before_sides_relax_J_per_m2": 2.55, "work_to_part_by_PET_MAD_J_per_m2": 1.28, "given_back_as_sides_relax_J_per_m2": {"film": 0.42, "ceramic": 0.47}, "contact_angle_degrees": 113, "metal_surface_energy_J_per_m2": 2.7, "ceramic_surface_energy_mean_of_both_faces_J_per_m2": 1.44, "first_layer_above_highest_ceramic_atom_angstrom": 2.2, "first_layer_to_nearest_ceramic_atom": {"Al–Sr": {"least_angstrom": 3.63, "mean_angstrom": 4.56, "film_atoms": 6, "film_atoms_near_the_least": 1, "near_means_within_angstrom": 0.35}, "Al–O": {"least_angstrom": 1.83, "mean_angstrom": 2.68, "film_atoms": 6, "film_atoms_near_the_least": 2, "near_means_within_angstrom": 0.35}, "Al–Zr": {"least_angstrom": 3.07, "mean_angstrom": 3.39, "film_atoms": 6, "film_atoms_near_the_least": 3, "near_means_within_angstrom": 0.35}, "Ru–Sr": {"least_angstrom": 4.72, "mean_angstrom": 5.1, "film_atoms": 6, "film_atoms_near_the_least": 2, "near_means_within_angstrom": 0.35}, "Ru–O": {"least_angstrom": 2.16, "mean_angstrom": 2.97, "film_atoms": 6, "film_atoms_near_the_least": 2, "near_means_within_angstrom": 0.35}, "Ru–Zr": {"least_angstrom": 2.9, "mean_angstrom": 3.0, "film_atoms": 6, "film_atoms_near_the_least": 6, "near_means_within_angstrom": 0.35}}, "in_the_top_angstrom_of_a_cell_of_the_bare_face": "8 O and 4 Zr", "area_angstrom2": 67.2, "film_principal_strains": [-0.0277, -0.0816], "angle_as_laid_between_film_shortest_in_plane_bond_and_face_shortest_repeat_degrees": 33.7, "k_mesh": [3, 3, 1], "electron_barrier_with_HSE06_edges_eV": 2.3, "ceramic_HSE06_gap_on_its_mesh_eV": 5.34, "barrier_range_over_the_middle_atoms_eV": 0.6, "barrier_definition": "The bulk's HSE06 conduction edge, lined up on the electrostatic potential at the slab's middle atoms, less the slab's r²SCAN+rVV10 Fermi level. The range is the span of those atoms' line-ups. That span is between single sites of a thin, relaxed slab, and isn't the mean's error. In 173 test designs the innermost atoms alone moved the mean by at most about 0.25 eV.", "bulk_HSE06_and_r2SCAN_edges_seconds_on_16_CPUs": 61, "crystals": ["SrZrO₃ is indexed in Pnma, with a = 5.824 Å, b = 8.187 Å, c = 5.776 Å, as DFT relaxed it. It started from the Crystallography Open Database's entry 1528398, which PET-MAD relaxed first.", "RuAl is indexed in Pm-3m, with a = 2.977 Å, as DFT relaxed it. It started from the Crystallography Open Database's entry 1527371, which PET-MAD relaxed first."], "structure_relaxed_by_PET_MAD": {"cell_angstrom": [[0.0, 8.187, 0.0], [-8.203, 0.0, 0.0], [0.0, 0.0, 26.221]], "elements": ["Sr", "Sr", "O", "O", "O", "O", "Sr", "Sr", "O", "O", "O", "O", "Zr", "Zr", "Zr", "Zr", "O", "O", "O", "O", "Sr", "Sr", "O", "O", "O", "O", "Sr", "Sr", "O", "O", "O", "O", "Zr", "Zr", "Zr", "Zr", "O", "O", "O", "O", "Al", "Al", "Al", "Al", "Al", "Al", "Ru", "Ru", "Ru", "Ru", "Ru", "Ru", "Al", "Al", "Al", "Al", "Al", "Al", "Ru", "Ru", "Ru", "Ru", "Ru", "Ru", "Al", "Al", "Al", "Al", "Al", "Al", "Ru", "Ru", "Ru", "Ru", "Ru", "Ru", "Al", "Al", "Al", "Al", "Al", "Al", "Ru", "Ru", "Ru", "Ru", "Ru", "Ru"], "positions_angstrom": [[-2.002, 6.142, 5.512], [-6.499, 6.141, 5.531], [-3.818, 3.743, 5.502], [-3.817, 0.35, 5.502], [-0.202, 4.5, 5.5], [-0.201, 7.784, 5.501], [-5.771, 2.047, 5.718], [-1.976, 2.047, 5.717], [-7.9, 2.047, 7.051], [-6.089, 4.44, 7.231], [-6.089, 7.843, 7.231], [-3.619, 6.141, 7.321], [-8.147, 0.014, 7.489], [-8.147, 4.08, 7.488], [-4.026, 8.182, 7.489], [-4.026, 4.1, 7.489], [-4.418, 2.047, 7.766], [-1.981, 3.769, 7.832], [-1.981, 0.325, 7.832], [-0.16, 6.141, 7.92], [-6.15, 6.139, 9.485], [-2.105, 6.138, 9.499], [-7.805, 3.726, 9.612], [-7.804, 0.368, 9.613], [-4.363, 4.386, 9.598], [-4.365, 7.893, 9.597], [-1.848, 2.048, 9.676], [-5.957, 2.047, 9.775], [-3.85, 2.046, 11.201], [-1.983, 4.285, 11.099], [-1.984, 7.995, 11.097], [-7.963, 6.14, 11.196], [-3.965, 8.205, 11.617], [-8.156, -0.076, 11.618], [-8.155, 4.168, 11.619], [-3.965, 4.071, 11.619], [-0.555, 2.047, 11.843], [-6.094, 3.824, 11.906], [-6.094, 0.266, 11.907], [-4.284, 6.139, 11.91], [-9.96, 6.138, 14.186], [-9.88, 10.23, 13.286], [-12.639, 6.137, 13.797], [-12.658, 10.23, 14.215], [-15.467, 6.138, 14.229], [-15.466, 10.231, 14.3], [-8.708, 8.215, 14.393], [-8.708, 4.063, 14.394], [-11.203, 8.26, 14.334], [-11.203, 4.014, 14.336], [-14.097, 8.224, 14.021], [-14.096, 4.053, 14.02], [-9.972, 8.167, 16.556], [-9.971, 4.107, 16.556], [-12.709, 8.194, 16.38], [-12.71, 4.08, 16.38], [-15.396, 8.18, 16.422], [-15.396, 4.095, 16.421], [-8.585, 6.138, 16.452], [-8.618, 10.231, 16.44], [-11.355, 6.137, 16.397], [-11.307, 10.231, 16.436], [-14.026, 6.138, 16.338], [-14.055, 10.231, 16.428], [-9.959, 6.135, 18.616], [-9.959, 10.229, 18.616], [-12.693, 6.135, 18.616], [-12.693, 10.229, 18.616], [-15.427, 6.135, 18.616], [-15.427, 10.229, 18.616], [-8.591, 8.182, 18.616], [-8.591, 4.088, 18.616], [-11.326, 8.182, 18.616], [-11.326, 4.088, 18.616], [-14.06, 8.182, 18.616], [-14.06, 4.088, 18.616], [-9.959, 8.182, 20.721], [-9.959, 4.088, 20.721], [-12.693, 8.182, 20.721], [-12.693, 4.088, 20.721], [-15.427, 8.182, 20.721], [-15.427, 4.088, 20.721], [-8.591, 6.135, 20.721], [-8.591, 10.229, 20.721], [-11.326, 6.135, 20.721], [-11.326, 10.229, 20.721], [-14.06, 6.135, 20.721], [-14.06, 10.229, 20.721]]}, "structure_relaxed_by_DFT": {"cell_angstrom": [[0.0, 8.187, 0.0], [-8.203, 0.0, 0.0], [0.0, 0.0, 26.221]], "elements": ["Sr", "Sr", "O", "O", "O", "O", "Sr", "Sr", "O", "O", "O", "O", "Zr", "Zr", "Zr", "Zr", "O", "O", "O", "O", "Sr", "Sr", "O", "O", "O", "O", "Sr", "Sr", "O", "O", "O", "O", "Zr", "Zr", "Zr", "Zr", "O", "O", "O", "O", "Al", "Al", "Al", "Al", "Al", "Al", "Ru", "Ru", "Ru", "Ru", "Ru", "Ru", "Al", "Al", "Al", "Al", "Al", "Al", "Ru", "Ru", "Ru", "Ru", "Ru", "Ru", "Al", "Al", "Al", "Al", "Al", "Al", "Ru", "Ru", "Ru", "Ru", "Ru", "Ru", "Al", "Al", "Al", "Al", "Al", "Al", "Ru", "Ru", "Ru", "Ru", "Ru", "Ru"], "positions_angstrom": [[-2.002, 6.142, 5.512], [-6.499, 6.141, 5.531], [-3.818, 3.743, 5.502], [-3.817, 0.35, 5.502], [-0.202, 4.5, 5.5], [-0.201, 7.784, 5.501], [-5.771, 2.047, 5.718], [-1.976, 2.047, 5.717], [-7.9, 2.047, 7.051], [-6.089, 4.44, 7.231], [-6.089, 7.843, 7.231], [-3.619, 6.141, 7.321], [-8.147, 0.014, 7.489], [-8.147, 4.08, 7.488], [-4.026, 8.182, 7.489], [-4.026, 4.1, 7.489], [-4.418, 2.047, 7.766], [-1.981, 3.769, 7.832], [-1.981, 0.325, 7.832], [-0.16, 6.141, 7.92], [-6.169, 6.14, 9.474], [-2.107, 6.14, 9.47], [-7.782, 3.719, 9.609], [-7.783, 0.375, 9.609], [-4.379, 4.399, 9.596], [-4.379, 7.88, 9.596], [-1.836, 2.047, 9.663], [-5.94, 2.047, 9.779], [-3.834, 2.046, 11.236], [-1.977, 4.279, 11.045], [-1.977, 8.001, 11.046], [-7.96, 6.14, 11.224], [-3.944, 8.196, 11.588], [-8.158, -0.066, 11.597], [-8.158, 4.159, 11.597], [-3.944, 4.084, 11.588], [-0.56, 2.046, 11.842], [-6.081, 3.832, 11.903], [-6.081, 0.26, 11.903], [-4.259, 6.14, 11.949], [-9.981, 6.14, 14.178], [-9.882, 10.234, 13.285], [-12.638, 6.14, 13.816], [-12.674, 10.233, 14.227], [-15.496, 6.14, 14.259], [-15.493, 10.234, 14.3], [-8.731, 8.224, 14.441], [-8.731, 4.055, 14.441], [-11.212, 8.282, 14.375], [-11.212, 3.998, 14.375], [-14.119, 8.22, 14.046], [-14.118, 4.06, 14.046], [-9.993, 8.158, 16.609], [-9.993, 4.12, 16.609], [-12.73, 8.202, 16.446], [-12.73, 4.077, 16.447], [-15.418, 8.18, 16.487], [-15.418, 4.098, 16.486], [-8.609, 6.139, 16.464], [-8.651, 10.233, 16.45], [-11.38, 6.139, 16.381], [-11.317, 10.233, 16.446], [-14.045, 6.139, 16.366], [-14.081, 10.233, 16.436], [-9.979, 6.139, 18.643], [-9.979, 10.233, 18.643], [-12.713, 6.139, 18.643], [-12.713, 10.233, 18.643], [-15.447, 6.139, 18.643], [-15.447, 10.233, 18.643], [-8.611, 8.186, 18.643], [-8.611, 4.092, 18.643], [-11.346, 8.186, 18.643], [-11.346, 4.092, 18.643], [-14.08, 8.186, 18.643], [-14.08, 4.092, 18.643], [-9.979, 8.186, 20.748], [-9.979, 4.092, 20.748], [-12.713, 8.186, 20.748], [-12.713, 4.092, 20.748], [-15.447, 8.186, 20.748], [-15.447, 4.092, 20.748], [-8.611, 6.139, 20.748], [-8.611, 10.233, 20.748], [-11.346, 6.139, 20.748], [-11.346, 10.233, 20.748], [-14.08, 6.139, 20.748], [-14.08, 10.233, 20.748]]}, "notes_on_the_results": {"warnings": ["The first layer has been pulled out of shape. For 1 of its 6 Al, the nearest atom of the film's other layers is 3.40 Å away, against 2.51 Å as it was laid. Parting the film just behind that layer wasn't calculated."]}, "run_times": ["search of a film's placings with PET-MAD (88 atoms): 55 s on 16 vCPUs (AMD EPYC).", "r²SCAN+rVV10 relaxation of a slab, 5 runs (40 to 88 atoms): 58 to 735 s each on 16 vCPUs (AMD EPYC, Intel Xeon).", "r²SCAN+rVV10 levels of a slab (88 atoms): 36 s on 16 vCPUs (AMD EPYC)."]}